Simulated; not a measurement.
{"formula": "Cu3Si", "space_group": "Pm-3m", "property": "vacancy", "of": {"defect": "Cu vacancy", "charge": 0}, "method": {"name": "r²SCAN supercell, relaxed in a fixed cell", "program": "dft", "known_error": "In 25 pure metals the vacancy's energy was 0.3 eV from the measured one on average and up to 1.1 eV off; no alloy or metallic compound was checked, and of magnetic compounds only two oxides, whose O vacancies were 0.3 and 0.9 eV too high."}, "notes": ["It is in a supercell of 64 atoms that repeats every 10.2 Å.", "In the compound the chemical potential of Cu is at most its element's, and wherever it is lower, the vacancy costs less by as much."], "caution": "Some of these results are doubtful; see the notes after them.", "structure": {"cell": {"a": 3.596}, "sites": [["Cu", "3c", 0, 0.5, 0.5], ["Si", "1a", 0, 0, 0]], "relaxed_in": "r²SCAN", "starting_structure": "a calculated one from the Alexandria database"}, "values": {"formation_energy_with_its_atom_put_in_its_element_eV": 0.76, "the_same_with_no_atom_moved_eV": 0.84, "element_as": "fcc Cu (space group Fm-3m)", "change_of_net_moment_muB": 0.0}, "ground_state": {"method": "r²SCAN", "program": "dft", "energy_above_hull_meV_per_atom": 36, "magnetic_order": "none"}, "notes_on_the_results": {"notes": ["The energy with no atom moved is rough, since it adds the gain by relaxing as found on the relaxation's coarser k-points.", "Relaxing moves the nearest atoms: 8 Cu by 0.05 Å inwards; 4 Si by 0.01 Å inwards.", "The final run's finer k-points lowered the vacancy's energy by 0.11 eV, which is included. A learned potential (PET-OMat) gave DFT its first guess, and found no other low minimum by pushing the atoms around this vacancy.", "The remaining notes are on the crystal's structure and ground state.", "Another structure of this formula, one built by analogy in space group Pmmn, lies 24 meV per atom below the crystal."]}, "run_times": {"this_property": ["The learned potential PET-OMat, relaxations of a supercell with a vacancy (63 atoms, 1 defect position): 43 s on 16 vCPUs (AMD EPYC).", "r²SCAN relaxation in a fixed cell, 2 runs (3×3×3 k-mesh, 4 steps): 37 s (64 atoms) and 49 s (63 atoms) on 16 vCPUs (Intel Xeon).", "r²SCAN single point, 4 runs (63 atoms): from 21 s (3×3×3 k-mesh) to 80 s (6×6×6 k-mesh) on 16 vCPUs (Intel Xeon), summing to 3.3 min.", "r²SCAN single point, 2 runs (4 atoms): 4 s (432 k-points) and 8 s (3,456 k-points) on 4 vCPUs (Intel Xeon).", "Together these used 88 vCPU-minutes.", "Its runs, timed or not, include those on the perfect crystal, but not any shared ones behind its element's energy."]}}